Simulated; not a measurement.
{"formula": "Ca3Fe7Si6O24", "space_group": "P1", "property": "refractive index and optical absorption", "method": {"name": "r²SCAN+U by independent particles, moved to HSE06's gap, without excitons, local fields, phonons or spin–orbit coupling", "program": "dft", "known_error": "We have no test on magnets, and in our tests on 54 other crystals with direct gaps over 1.2 eV, it missed the refractive index measured below the gap by 3% on average."}, "notes": ["In a magnet one shift for all transitions is crude, and those within an ion's own shell, which colour many such crystals, are missing.", "The onsets share the error of HSE06's gap. In our tests on 44 magnetic insulators of 3d metals, HSE06 missed the measured gap, mostly an edge of absorption, by 0.7 eV on average, and was usually too wide.", "Coordinates of k are in the reciprocal axes of the conventional cell.", "The remaining notes are on the crystal's structure and ground state.", "In our tests on oxides, the gap in r²SCAN with a U missed measured ones by 0.5 eV on average, and was about as often too wide as too narrow.", "r²SCAN+U can choose the wrong magnetic order, or give one to a crystal that really has none.", "With a U, an order of the d orbitals can distort a crystal far more than it really does."], "caution": "Some of these results are doubtful; see the notes after them.", "structure": {"cell": {"a": 10.313, "b": 10.319, "c": 10.323, "alpha": 109.47, "beta": 109.45, "gamma": 109.44}, "sites": [["Ca", "1a", 0, 0, 0], ["Ca", "1a", 0.0002, 0.125, 0.3748], ["Ca", "1a", 0.1251, 0.1252, 0.7492], ["Ca", "1a", 0.2499, 0.4993, 0.7493], ["Ca", "1a", 0.2502, 0.8747, 0.8746], ["Ca", "1a", 0.6254, 0.8749, 0.9998], ["Fe", "1a", 0.1287, 0.6211, 0.2558], ["Fe", "1a", 0.3744, 0.7494, 0.1295], ["Fe", "1a", 0.376, 0.7501, 0.6201], ["Fe", "1a", 0.3801, 0.2543, 0.1287], ["Fe", "1a", 0.3815, 0.2492, 0.6242], ["Fe", "1a", 0.5009, 0.6222, 0.3727], ["Fe", "1a", 0.5015, 0.9974, 0.4965], ["Fe", "1a", 0.6239, 0.3752, 0.4982], ["Fe", "1a", 0.7515, 0.377, 0.8782], ["Fe", "1a", 0.752, 0.5072, 0.2544], ["Fe", "1a", 0.8689, 0.2505, 0.6248], ["Fe", "1a", 0.8705, 0.7457, 0.6208], ["Fe", "1a", 0.8744, 0.2555, 0.1247], ["Fe", "1a", 0.876, 0.7445, 0.1251], ["Si", "1a", 0.1233, 0.8707, 0.4956], ["Si", "1a", 0.124, 0.3776, 0.002], ["Si", "1a", 0.2529, 0.3785, 0.3745], ["Si", "1a", 0.2545, 0.0018, 0.2535], ["Si", "1a", 0.5023, 0.1266, 0.8726], ["Si", "1a", 0.5039, 0.4993, 0.0018], ["Si", "1a", 0.6243, 0.1268, 0.2533], ["Si", "1a", 0.626, 0.621, 0.748], ["Si", "1a", 0.7461, 0.8725, 0.3748], ["Si", "1a", 0.7478, 0.0018, 0.748], ["Si", "1a", 0.9962, 0.6212, 0.873], ["Si", "1a", 0.998, 0.5003, 0.4958], ["O", "1a", 0.0715, 0.2421, 0.2307], ["O", "1a", 0.0721, 0.9534, 0.2155], ["O", "1a", 0.0788, 0.341, 0.8207], ["O", "1a", 0.079, 0.8646, 0.633], ["O", "1a", 0.171, 0.0527, 0.533], ["O", "1a", 0.171, 0.2423, 0.01], ["O", "1a", 0.1785, 0.6595, 0.9207], ["O", "1a", 0.1793, 0.6438, 0.6332], ["O", "1a", 0.2607, 0.046, 0.1161], ["O", "1a", 0.2623, 0.3408, 0.5187], ["O", "1a", 0.2648, 0.8305, 0.4966], ["O", "1a", 0.2683, 0.5576, 0.1439], ["O", "1a", 0.2886, 0.5588, 0.4141], ["O", "1a", 0.2934, 0.8597, 0.2524], ["O", "1a", 0.3675, 0.1357, 0.9202], ["O", "1a", 0.3676, 0.3549, 0.8206], ["O", "1a", 0.3935, 0.3775, 0.3334], ["O", "1a", 0.3959, 0.1495, 0.4316], ["O", "1a", 0.465, 0.6428, 0.0107], ["O", "1a", 0.465, 0.9452, 0.8281], ["O", "1a", 0.4807, 0.9454, 0.1159], ["O", "1a", 0.482, 0.6594, 0.7384], ["O", "1a", 0.4968, 0.1581, 0.7257], ["O", "1a", 0.5024, 0.4599, 0.1434], ["O", "1a", 0.5656, 0.8358, 0.3351], ["O", "1a", 0.5677, 0.8581, 0.6061], ["O", "1a", 0.5843, 0.2679, 0.2527], ["O", "1a", 0.5881, 0.442, 0.7154], ["O", "1a", 0.6619, 0.1584, 0.4321], ["O", "1a", 0.6654, 0.6221, 0.6065], ["O", "1a", 0.6823, 0.2682, 0.0164], ["O", "1a", 0.6841, 0.539, 0.0377], ["O", "1a", 0.7478, 0.7316, 0.4154], ["O", "1a", 0.7528, 0.148, 0.715], ["O", "1a", 0.7687, 0.137, 0.2153], ["O", "1a", 0.7699, 0.7583, 0.9292], ["O", "1a", 0.7843, 0.8637, 0.231], ["O", "1a", 0.7847, 0.046, 0.9292], ["O", "1a", 0.8547, 0.443, 0.7257], ["O", "1a", 0.8573, 0.5414, 0.4964], ["O", "1a", 0.8825, 0.0537, 0.5191], ["O", "1a", 0.8827, 0.9544, 0.7391], ["O", "1a", 0.9594, 0.6233, 0.0164], ["O", "1a", 0.9657, 0.4628, 0.3168], ["O", "1a", 0.9759, 0.7291, 0.3172], ["O", "1a", 0.9797, 0.3741, 0.0381], ["O", "1a", 0.9878, 0.3557, 0.5331], ["O", "1a", 0.9894, 0.7584, 0.8286]], "relaxed_in": "r²SCAN+U (U = 2.5 eV on Fe)", "starting_structure": "a calculated one from the Materials Project"}, "values": {"refractive_index_at_long_wavelengths": 1.92, "electronic_permittivity": 3.67, "refractive_index_at_589_nm": 1.97, "birefringence_at_long_wavelengths": 0.003, "birefringence_at_589_nm": 0.007, "abbe_number": null, "onset_of_direct_absorption_at_1_per_μm_eV": 2.53, "onset_above_band_gap_eV": 0.3, "onset_of_direct_absorption_at_10_per_μm_eV": 4.04, "direct_absorption_at_589_nm_per_μm": 0, "efficiency_of_an_ideal_solar_cell_0.5_μm_thick_by_direct_absorption_percent": 4.5}, "ground_state": {"method": "r²SCAN+U", "program": "dft", "energy_above_hull_meV_per_atom": 25, "magnetic_order": "ferrimagnetic"}, "notes_on_the_results": {"notes": ["Every transition is moved up by 0.51 eV, which makes the least direct gap 2.27 eV, as in HSE06. The band gap in HSE06 is 2.24 eV, and without phonons nothing is absorbed between the two.", "The transition across r²SCAN+U's least direct gap, at a point near k = (0.06, 0.11, 0.06), is forbidden or nearly so: its Kane energy 2|p|²/m is under 0.01 eV. The first transition at that point whose mean Kane energy is 1 eV or more lies 2.83 eV higher.", "Some polarisation reaches 1 per μm at 2.51 eV, but from 2.63 to 3.34 eV none does, and only at 3.39 eV do they all. The first polarisation lies at 19° from c and the last at 37° from b, 61° apart. In between, the strongest absorption falls back to 0.00 per μm, at 2.96 eV.", "Up to 9 eV, the mean ε₂, smoothed by 0.1 eV, has peaks of 1.7 at 4.3 eV and 2.0 at 5.9 eV.", "The mean index rises by 0.0504 from 656 to 486 nm, for an Abbe number of 19.3, which doesn't count, since the crystal absorbs at or near those wavelengths.", "Sunlight (AM1.5G) offers 10.0 mA/cm² above the band gap of 2.24 eV, of which a film 500 nm thick on a mirror, with no reflection at its front, absorbs 2.6. With only the radiative loss of a perfect absorber with that gap, a film's efficiency would be 4.5%.", "A weaker band lies below the main absorption, and the onset at 1 per μm may be either's.", "The remaining notes are on the crystal's structure and ground state.", "The crystal's structure is within 0.1 Å of space group C2.", "The crystal's relaxation began in space group I4_132 with 80 atoms in the primitive cell, and didn't keep that symmetry."]}, "run_times": {"this_property": ["HSE06 single point with band energies (80 atoms, 8 k-points, bands at 2 k-points, spin-polarised): 5.4 min on 32 vCPUs (AMD EPYC).", "r²SCAN+U single point with independent-particle optics (80 atoms, 4×4×4 k-mesh, 615 bands, k·p interpolation between the k-points, spin-polarised): 19 min on 32 vCPUs (Intel Xeon).", "r²SCAN+U single point with independent-particle optics (80 atoms, 4×4×4 k-mesh, 1 k-point for the optics, 205 empty bands, spin-polarised): 26 min on 32 vCPUs (Intel Xeon).", "Together these used 27 vCPU-hours."]}}